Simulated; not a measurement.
{"material": "amorphous Dy₀.₆Si₀.₄O₁.₂₄N₀.₃₁ on GaN", "family": "amorphous insulators on GaN and silicon carbide", "design": {"channel": "GaN", "host": "Dy", "guest": "Si", "share": 0.4, "nitrogen": 0.2}, "what": "one periodic stack of amorphous Dy₀.₆Si₀.₄O₁.₂₄N₀.₃₁ and GaN(0001), with two interfaces", "formula": "Dy27Ga120H18N135O63Si18", "method": "Quenched from the melt with the learned potential PET-MAD, and partly relaxed in r²SCAN (our DFT code) with the channel's inner planes held. The barriers use this stack's line-up, HSE06 edges for the channel, and dielectric-dependent PBE0 edges for the vibrating glass. The channel is two mirrored halves, whose backs are capped with hydrogen and face each other across a gap.", "check_against_measurements": {"summary": "Barriers for holes were compared with 18 photoemission values from three groups, mostly of simple oxides on GaN. A change of insulator within one group's values was 0.63 eV off, against 1.03 eV for predicting no change, but among the metal oxides alone it was hardly better than predicting no change. Barriers for electrons failed the same check (1.6 eV off, no better than no change), and oxynitrides, the interface's own dipole and the other properties are unchecked.", "properties": {"barrier for holes": {"bar": "missed, with an error in a change of 0.63 eV, where 0.5 was allowed and predicting no change gives 1.03", "least_change_taken_as_resolved": "0.65 eV"}}, "failed": {"barrier for electrons": "an error in a change of 1.63 eV, against a bar of 0.50 and 1.60 for predicting no change"}}, "known_limit": "Against 12 measured cases on GaN and SiC, ten of this method's conduction edges were within about 0.8 eV, as often high as low. MgO's was about 3 eV too low, and that of an oxide of Al and Ti 1.5 eV too high. So a change in the barrier for electrons between insulators was no better than predicting none. Where our DFT code holds a lanthanide's 4f shell in the core, it uses pslibrary's PAW files with an added f projector. That projector was set by agreement with VASP, so a repeat in VASP isn't wholly independent.", "caveats": ["The learned potential treated Dy as Y. DFT has Dy with its 4f shell in the core, so the edges leave out any 4f levels.", "By our own rule, a cell is partly crystallised if its cations' strongest Bragg peak is over half a perfect crystal's. Glassy ones have 0.15 to 0.4 of it, and some lie between.", "The hybrid's gaps of these glasses can miss those of real films by about 2 eV either way. Silica's is 9.9 eV against a measured 8.9 (Afanas'ev and Stesmans, 2000), and MgO's barriers on GaN are 2.3 eV for holes and 0.1 for electrons, against a measured 1.2 and 2.8 (Supardan and colleagues, 2019)."], "quench_ps": 13.8, "partly_crystallised": false, "strongest_bragg_peak_of_the_cations": 0.252, "barriers_ev": {"electrons": 2.711, "holes": -0.516}, "r2scan_gap_at_one_k_point_ev": 0.545, "largest_force_left_ev_angstrom": 0.065, "structure_from_learned_potential": {"lattice_angstrom": [[9.567, 5.524, 0.0], [-9.567, 5.524, 0.0], [0.0, 0.0, 47.298]], "sites_fractional": [["Ga", 0.0025, 0.5028, 0.5958], ["Ga", 0.1644, 0.8316, 0.5934], ["Ga", 0.9978, 0.0034, 0.5973], ["Ga", 0.1624, 0.3301, 0.5923], ["Ga", 0.3313, 0.6652, 0.592], ["Ga", 0.3286, 0.1627, 0.5952], ["Ga", 0.4982, 0.4974, 0.5866], ["Ga", 0.6643, 0.8163, 0.5944], ["Ga", 0.5009, 0.999, 0.5943], ["Ga", 0.6637, 0.3394, 0.5953], ["Ga", 0.8375, 0.6656, 0.5855], ["Ga", 0.8305, 0.163, 0.5918], ["N", 0.1666, 0.6671, 0.5791], ["N", 0.333, 0.9978, 0.5806], ["N", 0.1644, 0.165, 0.5801], ["N", 0.3321, 0.4987, 0.5789], ["N", 0.5025, 0.8306, 0.5809], ["N", 0.4937, 0.3281, 0.5793], ["N", 0.6684, 0.6594, 0.577], ["N", 0.8257, 0.9906, 0.5805], ["N", 0.6642, 0.1697, 0.5807], ["N", 0.8371, 0.4985, 0.5795], ["N", 0.9998, 0.8381, 0.5801], ["N", 0.997, 0.3339, 0.5799], ["Ga", 0.166, 0.6666, 0.5383], ["Ga", 0.3337, 1.0, 0.539], ["Ga", 0.1666, 0.1661, 0.5389], ["Ga", 0.3316, 0.4996, 0.5372], ["Ga", 0.5007, 0.8337, 0.5388], ["Ga", 0.499, 0.3305, 0.5378], ["Ga", 0.6668, 0.6674, 0.5358], ["Ga", 0.833, 0.9986, 0.539], ["Ga", 0.6661, 0.1669, 0.5389], ["Ga", 0.8342, 0.4975, 0.5377], ["Ga", 0.0024, 0.8369, 0.5379], ["Ga", 0.9995, 0.3339, 0.5385], ["N", 0.0, 0.5, 0.5248], ["N", 0.1667, 0.8333, 0.5248], ["N", 0.0, 0.0, 0.5248], ["N", 0.1667, 0.3333, 0.5248], ["N", 0.3333, 0.6667, 0.5248], ["N", 0.3333, 0.1667, 0.5248], ["N", 0.5, 0.5, 0.5248], ["N", 0.6667, 0.8333, 0.5248], ["N", 0.5, 0.0, 0.5248], ["N", 0.6667, 0.3333, 0.5248], ["N", 0.8333, 0.6667, 0.5248], ["N", 0.8333, 0.1667, 0.5248], ["Ga", 0.0, 0.5, 0.4834], ["Ga", 0.1667, 0.8333, 0.4834], ["Ga", 0.0, 0.0, 0.4834], ["Ga", 0.1667, 0.3333, 0.4834], ["Ga", 0.3333, 0.6667, 0.4834], ["Ga", 0.3333, 0.1667, 0.4834], ["Ga", 0.5, 0.5, 0.4834], ["Ga", 0.6667, 0.8333, 0.4834], ["Ga", 0.5, 0.0, 0.4834], ["Ga", 0.6667, 0.3333, 0.4834], ["Ga", 0.8333, 0.6667, 0.4834], ["Ga", 0.8333, 0.1667, 0.4834], ["N", 0.1667, 0.6667, 0.4698], ["N", 0.3333, 1.0, 0.4698], ["N", 0.1667, 0.1667, 0.4698], ["N", 0.3333, 0.5, 0.4698], ["N", 0.5, 0.8333, 0.4698], ["N", 0.5, 0.3333, 0.4698], ["N", 0.6667, 0.6667, 0.4698], ["N", 0.8333, 1.0, 0.4698], ["N", 0.6667, 0.1667, 0.4698], ["N", 0.8333, 0.5, 0.4698], ["N", 0.0, 0.8333, 0.4698], ["N", 1.0, 0.3333, 0.4698], ["Ga", 0.1667, 0.6667, 0.4285], ["Ga", 0.3333, 1.0, 0.4285], ["Ga", 0.1667, 0.1667, 0.4285], ["Ga", 0.3333, 0.5, 0.4285], ["Ga", 0.5, 0.8333, 0.4285], ["Ga", 0.5, 0.3333, 0.4285], ["Ga", 0.6667, 0.6667, 0.4285], ["Ga", 0.8333, 1.0, 0.4285], ["Ga", 0.6667, 0.1667, 0.4285], ["Ga", 0.8333, 0.5, 0.4285], ["Ga", 0.0, 0.8333, 0.4285], ["Ga", 1.0, 0.3333, 0.4285], ["N", 0.0, 0.5, 0.4149], ["N", 0.1667, 0.8333, 0.4149], ["N", 0.0, 0.0, 0.4149], ["N", 0.1667, 0.3333, 0.4149], ["N", 0.3333, 0.6667, 0.4149], ["N", 0.3333, 0.1667, 0.4149], ["N", 0.5, 0.5, 0.4149], ["N", 0.6667, 0.8333, 0.4149], ["N", 0.5, 0.0, 0.4149], ["N", 0.6667, 0.3333, 0.4149], ["N", 0.8333, 0.6667, 0.4149], ["N", 0.8333, 0.1667, 0.4149], ["Ga", 0.0, 0.5, 0.3736], ["Ga", 0.1667, 0.8333, 0.3736], ["Ga", 0.0, 0.0, 0.3736], ["Ga", 0.1667, 0.3333, 0.3736], ["Ga", 0.3333, 0.6667, 0.3736], ["Ga", 0.3333, 0.1667, 0.3736], ["Ga", 0.5, 0.5, 0.3736], ["Ga", 0.6667, 0.8333, 0.3736], ["Ga", 0.5, 0.0, 0.3736], ["Ga", 0.6667, 0.3333, 0.3736], ["Ga", 0.8333, 0.6667, 0.3736], ["Ga", 0.8333, 0.1667, 0.3736], ["N", 0.1667, 0.6667, 0.36], ["N", 0.3333, 1.0, 0.36], ["N", 0.1667, 0.1667, 0.36], ["N", 0.3333, 0.5, 0.36], ["N", 0.5, 0.8333, 0.36], ["N", 0.5, 0.3333, 0.36], ["N", 0.6667, 0.6667, 0.36], ["N", 0.8333, 1.0, 0.36], ["N", 0.6667, 0.1667, 0.36], ["N", 0.8333, 0.5, 0.36], ["N", 0.0, 0.8333, 0.36], ["N", 1.0, 0.3333, 0.36], ["H", 0.3333, 1.0, 0.3385], ["H", 0.1667, 0.1667, 0.3385], ["H", 0.3333, 0.5, 0.3385], ["H", 0.5, 0.8333, 0.3385], ["H", 0.6667, 0.6667, 0.3385], ["H", 0.6667, 0.1667, 0.3385], ["H", 0.8333, 0.5, 0.3385], ["H", 0.0, 0.8333, 0.3385], ["H", 1.0, 0.3333, 0.3385], ["Ga", 0.0002, 0.5237, 0.9988], ["Ga", 0.1501, 0.8179, 0.0013], ["Ga", 0.004, 0.0024, 0.0013], ["Ga", 0.172, 0.344, 0.0007], ["Ga", 0.333, 0.6701, 0.0032], ["Ga", 0.3335, 0.1646, 0.0002], ["Ga", 0.5055, 0.5077, 0.9987], ["Ga", 0.6742, 0.8365, 0.9981], ["Ga", 0.4995, 0.0018, 0.0], ["Ga", 0.6733, 0.3364, 0.9985], ["Ga", 0.8537, 0.6698, 0.0008], ["Ga", 0.8341, 0.1711, 0.0004], ["N", 0.1708, 0.6683, 0.0166], ["N", 0.3266, 0.9931, 0.0124], ["N", 0.1707, 0.1747, 0.0127], ["N", 0.3399, 0.5041, 0.0146], ["N", 0.5074, 0.8371, 0.0118], ["N", 0.5018, 0.3356, 0.0108], ["N", 0.6779, 0.6711, 0.0108], ["N", 0.8351, 0.0039, 0.0135], ["N", 0.6658, 0.1664, 0.0135], ["N", 0.8284, 0.4964, 0.0158], ["N", 0.0021, 0.8429, 0.0168], ["N", 0.0021, 0.3453, 0.0102], ["Ga", 0.1664, 0.6665, 0.0565], ["Ga", 0.3318, 0.9982, 0.0546], ["Ga", 0.1672, 0.1674, 0.0549], ["Ga", 0.3344, 0.5001, 0.0555], ["Ga", 0.5019, 0.8345, 0.0546], ["Ga", 0.5012, 0.3343, 0.0539], ["Ga", 0.669, 0.6676, 0.054], ["Ga", 0.8334, 1.0, 0.0549], ["Ga", 0.6668, 0.1672, 0.0548], ["Ga", 0.8327, 0.4992, 0.0558], ["Ga", 0.0002, 0.8343, 0.0566], ["Ga", 0.0003, 0.3359, 0.054], ["N", 0.0, 0.5, 0.0684], ["N", 0.1667, 0.8333, 0.0684], ["N", 0.0, 0.0, 0.0684], ["N", 0.1667, 0.3333, 0.0684], ["N", 0.3333, 0.6667, 0.0684], ["N", 0.3333, 0.1667, 0.0684], ["N", 0.5, 0.5, 0.0684], ["N", 0.6667, 0.8333, 0.0684], ["N", 0.5, 0.0, 0.0684], ["N", 0.6667, 0.3333, 0.0684], ["N", 0.8333, 0.6667, 0.0684], ["N", 0.8333, 0.1667, 0.0684], ["Ga", 0.0, 0.5, 0.1098], ["Ga", 0.1667, 0.8333, 0.1098], ["Ga", 0.0, 0.0, 0.1098], ["Ga", 0.1667, 0.3333, 0.1098], ["Ga", 0.3333, 0.6667, 0.1098], ["Ga", 0.3333, 0.1667, 0.1098], ["Ga", 0.5, 0.5, 0.1098], ["Ga", 0.6667, 0.8333, 0.1098], ["Ga", 0.5, 0.0, 0.1098], ["Ga", 0.6667, 0.3333, 0.1098], ["Ga", 0.8333, 0.6667, 0.1098], ["Ga", 0.8333, 0.1667, 0.1098], ["N", 0.1667, 0.6667, 0.1234], ["N", 0.3333, 1.0, 0.1234], ["N", 0.1667, 0.1667, 0.1234], ["N", 0.3333, 0.5, 0.1234], ["N", 0.5, 0.8333, 0.1234], ["N", 0.5, 0.3333, 0.1234], ["N", 0.6667, 0.6667, 0.1234], ["N", 0.8333, 1.0, 0.1234], ["N", 0.6667, 0.1667, 0.1234], ["N", 0.8333, 0.5, 0.1234], ["N", 0.0, 0.8333, 0.1234], ["N", 1.0, 0.3333, 0.1234], ["Ga", 0.1667, 0.6667, 0.1647], ["Ga", 0.3333, 1.0, 0.1647], ["Ga", 0.1667, 0.1667, 0.1647], ["Ga", 0.3333, 0.5, 0.1647], ["Ga", 0.5, 0.8333, 0.1647], ["Ga", 0.5, 0.3333, 0.1647], ["Ga", 0.6667, 0.6667, 0.1647], ["Ga", 0.8333, 1.0, 0.1647], ["Ga", 0.6667, 0.1667, 0.1647], ["Ga", 0.8333, 0.5, 0.1647], ["Ga", 0.0, 0.8333, 0.1647], ["Ga", 1.0, 0.3333, 0.1647], ["N", 0.0, 0.5, 0.1783], ["N", 0.1667, 0.8333, 0.1783], ["N", 0.0, 0.0, 0.1783], ["N", 0.1667, 0.3333, 0.1783], ["N", 0.3333, 0.6667, 0.1783], ["N", 0.3333, 0.1667, 0.1783], ["N", 0.5, 0.5, 0.1783], ["N", 0.6667, 0.8333, 0.1783], ["N", 0.5, 0.0, 0.1783], ["N", 0.6667, 0.3333, 0.1783], ["N", 0.8333, 0.6667, 0.1783], ["N", 0.8333, 0.1667, 0.1783], ["Ga", 0.0, 0.5, 0.2196], ["Ga", 0.1667, 0.8333, 0.2196], ["Ga", 0.0, 0.0, 0.2196], ["Ga", 0.1667, 0.3333, 0.2196], ["Ga", 0.3333, 0.6667, 0.2196], ["Ga", 0.3333, 0.1667, 0.2196], ["Ga", 0.5, 0.5, 0.2196], ["Ga", 0.6667, 0.8333, 0.2196], ["Ga", 0.5, 0.0, 0.2196], ["Ga", 0.6667, 0.3333, 0.2196], ["Ga", 0.8333, 0.6667, 0.2196], ["Ga", 0.8333, 0.1667, 0.2196], ["N", 0.1667, 0.6667, 0.2332], ["N", 0.3333, 1.0, 0.2332], ["N", 0.1667, 0.1667, 0.2332], ["N", 0.3333, 0.5, 0.2332], ["N", 0.5, 0.8333, 0.2332], ["N", 0.5, 0.3333, 0.2332], ["N", 0.6667, 0.6667, 0.2332], ["N", 0.8333, 1.0, 0.2332], ["N", 0.6667, 0.1667, 0.2332], ["N", 0.8333, 0.5, 0.2332], ["N", 0.0, 0.8333, 0.2332], ["N", 1.0, 0.3333, 0.2332], ["H", 0.3333, 1.0, 0.2547], ["H", 0.1667, 0.1667, 0.2547], ["H", 0.3333, 0.5, 0.2547], ["H", 0.5, 0.8333, 0.2547], ["H", 0.6667, 0.6667, 0.2547], ["H", 0.6667, 0.1667, 0.2547], ["H", 0.8333, 0.5, 0.2547], ["H", 0.0, 0.8333, 0.2547], ["H", 1.0, 0.3333, 0.2547], ["O", 0.8268, 0.1593, 0.6313], ["Si", 0.7654, 0.5445, 0.7927], ["O", 0.8955, 0.6962, 0.7851], ["Dy", 0.1883, 0.1998, 0.6634], ["N", 0.2231, 0.1264, 0.8409], ["N", 0.3366, 0.3751, 0.8681], ["Si", 0.0656, 0.6839, 0.654], ["Dy", 0.693, 0.2004, 0.9315], ["N", 0.6824, 0.4883, 0.7064], ["Dy", 0.8146, 0.9993, 0.712], ["Si", 0.2547, 0.6568, 0.6965], ["N", 0.9969, 0.9938, 0.9611], ["Dy", 0.3931, 0.0983, 0.8701], ["Dy", 0.8558, 0.8772, 0.7715], ["N", 0.0018, 0.6759, 0.9742], ["O", 0.6825, 0.2084, 0.7701], ["O", 0.221, 0.1304, 0.8972], ["Dy", 0.597, 0.7045, 0.9159], ["Si", 0.6023, 0.9497, 0.8708], ["Dy", 0.7533, 0.3095, 0.8521], ["N", 0.6613, 0.3802, 0.6332], ["O", 0.5504, 0.6432, 0.8723], ["O", 0.2029, 0.0394, 0.6899], ["Dy", 0.0867, 0.8978, 0.8263], ["O", 0.8104, 0.6993, 0.9102], ["Dy", 0.4272, 0.3464, 0.8243], ["O", 0.2508, 0.9004, 0.932], ["N", 0.2292, 0.0292, 0.7837], ["O", 0.7388, 0.9525, 0.6671], ["Si", 0.3817, 0.0483, 0.9421], ["O", 0.6183, 0.7152, 0.6294], ["Si", 0.1975, 0.2097, 0.8688], ["O", 0.4986, 0.0326, 0.961], ["Dy", 0.0825, 0.6138, 0.7653], ["O", 0.5352, 0.1244, 0.6868], ["O", 0.6733, 0.9213, 0.747], ["O", 0.6773, 0.4716, 0.7637], ["O", 0.9707, 0.1716, 0.6783], ["O", 0.9269, 0.8951, 0.727], ["O", 0.9945, 0.1069, 0.7706], ["O", 0.9603, 0.5951, 0.7251], ["O", 0.1668, 0.3625, 0.631], ["O", 0.5408, 0.5956, 0.7378], ["O", 0.8285, 0.2093, 0.8118], ["O", 0.2904, 0.6175, 0.866], ["Si", 0.8968, 0.1272, 0.8871], ["Si", 0.8521, 0.5366, 0.6983], ["Dy", 0.6462, 0.2397, 0.7239], ["N", 0.2033, 0.7587, 0.6797], ["Si", 0.3848, 0.5415, 0.8606], ["O", 0.9221, 0.0664, 0.918], ["Si", 0.5904, 0.4787, 0.7363], ["O", 0.4159, 0.4164, 0.6687], ["Dy", 0.2125, 0.1808, 0.7546], ["O", 0.199, 0.8289, 0.7469], ["N", 0.9175, 0.6583, 0.6717], ["O", 0.7636, 0.9784, 0.8747], ["O", 0.6602, 0.5404, 0.8164], ["O", 0.2907, 0.8733, 0.86], ["O", 0.5465, 0.2607, 0.8421], ["O", 0.8006, 0.1796, 0.7202], ["Dy", 0.4663, 0.74, 0.7531], ["Dy", 0.0101, 0.3498, 0.7138], ["O", 0.1696, 0.7719, 0.8017], ["O", 0.9091, 0.9347, 0.8176], ["Dy", 0.2682, 0.742, 0.8979], ["O", 0.2947, 0.6424, 0.9653], ["N", 0.4248, 0.9021, 0.7822], ["O", 0.037, 0.6935, 0.8987], ["O", 0.1693, 0.2856, 0.7183], ["Dy", 0.0124, 0.7962, 0.9365], ["O", 0.5174, 0.8578, 0.8986], ["Si", 0.8813, 0.6484, 0.884], ["O", 0.9005, 0.7419, 0.856], ["Si", 0.1775, 0.5042, 0.6447], ["O", 0.2152, 0.3722, 0.9597], ["N", 0.406, 0.5587, 0.8245], ["O", 0.1382, 0.8208, 0.6321], ["Si", 0.2727, 0.9074, 0.7775], ["N", 0.0364, 0.1909, 0.8673], ["O", 0.8285, 0.1336, 0.9609], ["Dy", 0.645, 0.0024, 0.791], ["N", 0.9954, 0.035, 0.6354], ["O", 0.3242, 0.6418, 0.6315], ["O", 0.1116, 0.4061, 0.8168], ["O", 0.7983, 0.4827, 0.8782], ["O", 0.6001, 0.0938, 0.8697], ["Dy", 0.0314, 0.1769, 0.8154], ["O", 0.4435, 0.3292, 0.735], ["Dy", 0.6357, 0.5298, 0.658], ["Si", 0.8311, 0.3092, 0.7852], ["O", 0.7211, 0.3457, 0.9616], ["O", 0.5057, 0.9881, 0.6338], ["O", 0.3199, 0.1366, 0.9599], ["O", 0.2801, 0.6008, 0.7823], ["Si", 0.2637, 0.4741, 0.8028], ["O", 0.5648, 0.8808, 0.8391], ["O", 0.7093, 0.8612, 0.9554], ["Dy", 0.3395, 0.7529, 0.8248], ["O", 0.8397, 0.2332, 0.8951], ["O", 0.6459, 0.797, 0.7922], ["O", 0.2238, 0.5986, 0.7295], ["O", 0.3591, 0.579, 0.9182], ["N", 0.0443, 0.5354, 0.6354], ["O", 0.4887, 0.5555, 0.9606], ["Dy", 0.5201, 0.8115, 0.654], ["O", 0.3125, 0.1446, 0.6335], ["O", 0.8285, 0.4402, 0.8028], ["N", 0.1891, 0.4982, 0.68], ["O", 0.2718, 0.3392, 0.7893], ["O", 0.9568, 0.3813, 0.7625], ["O", 0.8348, 0.3826, 0.69], ["Dy", 0.1656, 0.1785, 0.9361], ["Si", 0.3351, 0.5355, 0.9508], ["Dy", 0.07, 0.8351, 0.7104], ["O", 0.4306, 0.7284, 0.6971], ["Dy", 0.6948, 0.7475, 0.834], ["O", 0.4767, 0.1408, 0.9159], ["Si", 0.8579, 0.0078, 0.95], ["Dy", 0.6997, 0.2317, 0.6556], ["Si", 0.8845, 0.0735, 0.651], ["Dy", 0.3583, 0.4675, 0.7068], ["Dy", 0.3347, 1.0, 0.662]]}, "structure_after_r2scan": {"lattice_angstrom": [[9.567, 5.524, 0.0], [-9.567, 5.524, 0.0], [0.0, 0.0, 47.298]], "sites_fractional": [["Ga", 0.0023, 0.5024, 0.596], ["Ga", 0.1642, 0.831, 0.5938], ["Ga", 0.9973, 0.0024, 0.5973], ["Ga", 0.1621, 0.3292, 0.5925], ["Ga", 0.3304, 0.6639, 0.5921], ["Ga", 0.3281, 0.1626, 0.5958], ["Ga", 0.499, 0.4997, 0.5885], ["Ga", 0.6632, 0.8155, 0.5944], ["Ga", 0.5003, 0.9975, 0.5949], ["Ga", 0.663, 0.3378, 0.5962], ["Ga", 0.8369, 0.6649, 0.5864], ["Ga", 0.8297, 0.1621, 0.5919], ["N", 0.1664, 0.6669, 0.5791], ["N", 0.3329, 0.9975, 0.5809], ["N", 0.1642, 0.1646, 0.58], ["N", 0.332, 0.498, 0.5789], ["N", 0.5015, 0.8293, 0.5808], ["N", 0.4939, 0.3297, 0.5799], ["N", 0.6687, 0.6597, 0.577], ["N", 0.825, 0.9901, 0.5804], ["N", 0.6634, 0.1682, 0.5808], ["N", 0.8365, 0.498, 0.5797], ["N", 0.9999, 0.8371, 0.5801], ["N", 0.9965, 0.333, 0.5799], ["Ga", 0.1661, 0.6667, 0.5385], ["Ga", 0.3337, 0.0, 0.5394], ["Ga", 0.1667, 0.1662, 0.5391], ["Ga", 0.3321, 0.4995, 0.5376], ["Ga", 0.5006, 0.8337, 0.539], ["Ga", 0.4988, 0.3311, 0.5385], ["Ga", 0.6667, 0.667, 0.5362], ["Ga", 0.8327, 0.9984, 0.5392], ["Ga", 0.6657, 0.1668, 0.5393], ["Ga", 0.8341, 0.4976, 0.5382], ["Ga", 0.0021, 0.8366, 0.5383], ["Ga", 0.9995, 0.3339, 0.5387], ["N", 0.0, 0.5, 0.5248], ["N", 0.1667, 0.8333, 0.5248], ["N", 0.0, 0.0, 0.5248], ["N", 0.1667, 0.3333, 0.5248], ["N", 0.3333, 0.6667, 0.5248], ["N", 0.3333, 0.1667, 0.5248], ["N", 0.5, 0.5, 0.5248], ["N", 0.6667, 0.8333, 0.5248], ["N", 0.5, 0.0, 0.5248], ["N", 0.6667, 0.3333, 0.5248], ["N", 0.8333, 0.6667, 0.5248], ["N", 0.8333, 0.1667, 0.5248], ["Ga", 0.0, 0.5, 0.4834], ["Ga", 0.1667, 0.8333, 0.4834], ["Ga", 0.0, 0.0, 0.4834], ["Ga", 0.1667, 0.3333, 0.4834], ["Ga", 0.3333, 0.6667, 0.4834], ["Ga", 0.3333, 0.1667, 0.4834], ["Ga", 0.5, 0.5, 0.4834], ["Ga", 0.6667, 0.8333, 0.4834], ["Ga", 0.5, 0.0, 0.4834], ["Ga", 0.6667, 0.3333, 0.4834], ["Ga", 0.8333, 0.6667, 0.4834], ["Ga", 0.8333, 0.1667, 0.4834], ["N", 0.1667, 0.6667, 0.4698], ["N", 0.3333, 1.0, 0.4698], ["N", 0.1667, 0.1667, 0.4698], ["N", 0.3333, 0.5, 0.4698], ["N", 0.5, 0.8333, 0.4698], ["N", 0.5, 0.3333, 0.4698], ["N", 0.6667, 0.6667, 0.4698], ["N", 0.8333, 1.0, 0.4698], ["N", 0.6667, 0.1667, 0.4698], ["N", 0.8333, 0.5, 0.4698], ["N", 0.0, 0.8333, 0.4698], ["N", 1.0, 0.3333, 0.4698], ["Ga", 0.1667, 0.6667, 0.4285], ["Ga", 0.3333, 1.0, 0.4285], ["Ga", 0.1667, 0.1667, 0.4285], ["Ga", 0.3333, 0.5, 0.4285], ["Ga", 0.5, 0.8333, 0.4285], ["Ga", 0.5, 0.3333, 0.4285], ["Ga", 0.6667, 0.6667, 0.4285], ["Ga", 0.8333, 1.0, 0.4285], ["Ga", 0.6667, 0.1667, 0.4285], ["Ga", 0.8333, 0.5, 0.4285], ["Ga", 0.0, 0.8333, 0.4285], ["Ga", 1.0, 0.3333, 0.4285], ["N", 0.0, 0.5, 0.4149], ["N", 0.1667, 0.8333, 0.4149], ["N", 0.0, 0.0, 0.4149], ["N", 0.1667, 0.3333, 0.4149], ["N", 0.3333, 0.6667, 0.4149], ["N", 0.3333, 0.1667, 0.4149], ["N", 0.5, 0.5, 0.4149], ["N", 0.6667, 0.8333, 0.4149], ["N", 0.5, 0.0, 0.4149], ["N", 0.6667, 0.3333, 0.4149], ["N", 0.8333, 0.6667, 0.4149], ["N", 0.8333, 0.1667, 0.4149], ["Ga", 0.0, 0.5, 0.3736], ["Ga", 0.1667, 0.8333, 0.3736], ["Ga", 0.0, 0.0, 0.3736], ["Ga", 0.1667, 0.3333, 0.3736], ["Ga", 0.3333, 0.6667, 0.3736], ["Ga", 0.3333, 0.1667, 0.3736], ["Ga", 0.5, 0.5, 0.3736], ["Ga", 0.6667, 0.8333, 0.3736], ["Ga", 0.5, 0.0, 0.3736], ["Ga", 0.6667, 0.3333, 0.3736], ["Ga", 0.8333, 0.6667, 0.3736], ["Ga", 0.8333, 0.1667, 0.3736], ["N", 0.1667, 0.6667, 0.36], ["N", 0.3333, 1.0, 0.36], ["N", 0.1667, 0.1667, 0.36], ["N", 0.3333, 0.5, 0.36], ["N", 0.5, 0.8333, 0.36], ["N", 0.5, 0.3333, 0.36], ["N", 0.6667, 0.6667, 0.36], ["N", 0.8333, 1.0, 0.36], ["N", 0.6667, 0.1667, 0.36], ["N", 0.8333, 0.5, 0.36], ["N", 0.0, 0.8333, 0.36], ["N", 1.0, 0.3333, 0.36], ["H", 0.3333, 1.0, 0.3385], ["H", 0.1667, 0.1667, 0.3385], ["H", 0.3333, 0.5, 0.3385], ["H", 0.5, 0.8333, 0.3385], ["H", 0.6667, 0.6667, 0.3385], ["H", 0.6667, 0.1667, 0.3385], ["H", 0.8333, 0.5, 0.3385], ["H", 0.0, 0.8333, 0.3385], ["H", 1.0, 0.3333, 0.3385], ["Ga", 0.999, 0.5237, 0.9979], ["Ga", 0.149, 0.818, 0.0007], ["Ga", 0.0032, 0.0023, 0.0011], ["Ga", 0.172, 0.3437, 0.0004], ["Ga", 0.3324, 0.6697, 0.0029], ["Ga", 0.3324, 0.1642, 0.9996], ["Ga", 0.5051, 0.5074, 0.9988], ["Ga", 0.6734, 0.8364, 0.9975], ["Ga", 0.4989, 0.0022, 0.9996], ["Ga", 0.6736, 0.3367, 0.9982], ["Ga", 0.8534, 0.6705, 0.0003], ["Ga", 0.8328, 0.1704, 0.0], ["N", 0.1699, 0.6683, 0.0162], ["N", 0.3262, 0.9934, 0.0123], ["N", 0.1706, 0.1747, 0.0128], ["N", 0.3393, 0.504, 0.0147], ["N", 0.5066, 0.8372, 0.0117], ["N", 0.5012, 0.335, 0.0108], ["N", 0.6776, 0.6715, 0.0109], ["N", 0.8342, 0.0036, 0.0135], ["N", 0.6654, 0.1664, 0.0135], ["N", 0.8289, 0.4975, 0.0157], ["N", 0.0019, 0.8429, 0.0168], ["N", 0.0016, 0.3446, 0.0102], ["Ga", 0.1662, 0.6665, 0.0561], ["Ga", 0.3315, 0.9981, 0.0542], ["Ga", 0.1672, 0.1675, 0.0546], ["Ga", 0.3342, 0.5001, 0.0554], ["Ga", 0.5019, 0.8347, 0.0542], ["Ga", 0.5011, 0.3341, 0.0536], ["Ga", 0.6692, 0.6679, 0.0537], ["Ga", 0.8332, 1.0, 0.0546], ["Ga", 0.6667, 0.1672, 0.0546], ["Ga", 0.8328, 0.4994, 0.0555], ["Ga", 0.0001, 0.8343, 0.0564], ["Ga", 0.0001, 0.3361, 0.0536], ["N", 0.0, 0.5, 0.0684], ["N", 0.1667, 0.8333, 0.0684], ["N", 0.0, 0.0, 0.0684], ["N", 0.1667, 0.3333, 0.0684], ["N", 0.3333, 0.6667, 0.0684], ["N", 0.3333, 0.1667, 0.0684], ["N", 0.5, 0.5, 0.0684], ["N", 0.6667, 0.8333, 0.0684], ["N", 0.5, 0.0, 0.0684], ["N", 0.6667, 0.3333, 0.0684], ["N", 0.8333, 0.6667, 0.0684], ["N", 0.8333, 0.1667, 0.0684], ["Ga", 0.0, 0.5, 0.1098], ["Ga", 0.1667, 0.8333, 0.1098], ["Ga", 0.0, 0.0, 0.1098], ["Ga", 0.1667, 0.3333, 0.1098], ["Ga", 0.3333, 0.6667, 0.1098], ["Ga", 0.3333, 0.1667, 0.1098], ["Ga", 0.5, 0.5, 0.1098], ["Ga", 0.6667, 0.8333, 0.1098], ["Ga", 0.5, 0.0, 0.1098], ["Ga", 0.6667, 0.3333, 0.1098], ["Ga", 0.8333, 0.6667, 0.1098], ["Ga", 0.8333, 0.1667, 0.1098], ["N", 0.1667, 0.6667, 0.1234], ["N", 0.3333, 1.0, 0.1234], ["N", 0.1667, 0.1667, 0.1234], ["N", 0.3333, 0.5, 0.1234], ["N", 0.5, 0.8333, 0.1234], ["N", 0.5, 0.3333, 0.1234], ["N", 0.6667, 0.6667, 0.1234], ["N", 0.8333, 1.0, 0.1234], ["N", 0.6667, 0.1667, 0.1234], ["N", 0.8333, 0.5, 0.1234], ["N", 0.0, 0.8333, 0.1234], ["N", 1.0, 0.3333, 0.1234], ["Ga", 0.1667, 0.6667, 0.1647], ["Ga", 0.3333, 1.0, 0.1647], ["Ga", 0.1667, 0.1667, 0.1647], ["Ga", 0.3333, 0.5, 0.1647], ["Ga", 0.5, 0.8333, 0.1647], ["Ga", 0.5, 0.3333, 0.1647], ["Ga", 0.6667, 0.6667, 0.1647], ["Ga", 0.8333, 1.0, 0.1647], ["Ga", 0.6667, 0.1667, 0.1647], ["Ga", 0.8333, 0.5, 0.1647], ["Ga", 0.0, 0.8333, 0.1647], ["Ga", 1.0, 0.3333, 0.1647], ["N", 0.0, 0.5, 0.1783], ["N", 0.1667, 0.8333, 0.1783], ["N", 0.0, 0.0, 0.1783], ["N", 0.1667, 0.3333, 0.1783], ["N", 0.3333, 0.6667, 0.1783], ["N", 0.3333, 0.1667, 0.1783], ["N", 0.5, 0.5, 0.1783], ["N", 0.6667, 0.8333, 0.1783], ["N", 0.5, 0.0, 0.1783], ["N", 0.6667, 0.3333, 0.1783], ["N", 0.8333, 0.6667, 0.1783], ["N", 0.8333, 0.1667, 0.1783], ["Ga", 0.0, 0.5, 0.2196], ["Ga", 0.1667, 0.8333, 0.2196], ["Ga", 0.0, 0.0, 0.2196], ["Ga", 0.1667, 0.3333, 0.2196], ["Ga", 0.3333, 0.6667, 0.2196], ["Ga", 0.3333, 0.1667, 0.2196], ["Ga", 0.5, 0.5, 0.2196], ["Ga", 0.6667, 0.8333, 0.2196], ["Ga", 0.5, 0.0, 0.2196], ["Ga", 0.6667, 0.3333, 0.2196], ["Ga", 0.8333, 0.6667, 0.2196], ["Ga", 0.8333, 0.1667, 0.2196], ["N", 0.1667, 0.6667, 0.2332], ["N", 0.3333, 1.0, 0.2332], ["N", 0.1667, 0.1667, 0.2332], ["N", 0.3333, 0.5, 0.2332], ["N", 0.5, 0.8333, 0.2332], ["N", 0.5, 0.3333, 0.2332], ["N", 0.6667, 0.6667, 0.2332], ["N", 0.8333, 1.0, 0.2332], ["N", 0.6667, 0.1667, 0.2332], ["N", 0.8333, 0.5, 0.2332], ["N", 0.0, 0.8333, 0.2332], ["N", 1.0, 0.3333, 0.2332], ["H", 0.3333, 1.0, 0.2547], ["H", 0.1667, 0.1667, 0.2547], ["H", 0.3333, 0.5, 0.2547], ["H", 0.5, 0.8333, 0.2547], ["H", 0.6667, 0.6667, 0.2547], ["H", 0.6667, 0.1667, 0.2547], ["H", 0.8333, 0.5, 0.2547], ["H", 0.0, 0.8333, 0.2547], ["H", 1.0, 0.3333, 0.2547], ["O", 0.8208, 0.1535, 0.6311], ["Si", 0.7584, 0.5374, 0.7922], ["O", 0.8829, 0.694, 0.786], ["Dy", 0.1839, 0.1969, 0.6648], ["N", 0.2172, 0.1132, 0.8407], ["N", 0.3289, 0.3621, 0.8673], ["Si", 0.0666, 0.6841, 0.6545], ["Dy", 0.6907, 0.2018, 0.9306], ["N", 0.6806, 0.487, 0.706], ["Dy", 0.8107, 0.9948, 0.7117], ["Si", 0.2518, 0.6519, 0.6967], ["N", 0.9958, 0.9939, 0.9612], ["Dy", 0.3853, 0.0876, 0.87], ["Dy", 0.8464, 0.8733, 0.7709], ["N", 0.0007, 0.6777, 0.9735], ["O", 0.6786, 0.2014, 0.7702], ["O", 0.2118, 0.1167, 0.8972], ["Dy", 0.5952, 0.7031, 0.9142], ["Si", 0.5973, 0.9436, 0.8709], ["Dy", 0.7469, 0.303, 0.8521], ["N", 0.6615, 0.376, 0.634], ["O", 0.5444, 0.6321, 0.8718], ["O", 0.2017, 0.0374, 0.6902], ["Dy", 0.0737, 0.8901, 0.8242], ["O", 0.8081, 0.6984, 0.9094], ["Dy", 0.4169, 0.3309, 0.8236], ["O", 0.2498, 0.8976, 0.9316], ["N", 0.2232, 0.0221, 0.7821], ["O", 0.7342, 0.9461, 0.6666], ["Si", 0.3788, 0.0466, 0.9416], ["O", 0.611, 0.7082, 0.6289], ["Si", 0.1899, 0.1966, 0.8682], ["O", 0.497, 0.0337, 0.9608], ["Dy", 0.0842, 0.6068, 0.7652], ["O", 0.5341, 0.1258, 0.6872], ["O", 0.6769, 0.9234, 0.7477], ["O", 0.6761, 0.4634, 0.7626], ["O", 0.9645, 0.1681, 0.6778], ["O", 0.9285, 0.8966, 0.7271], ["O", 0.9883, 0.1045, 0.7703], ["O", 0.9569, 0.5976, 0.7261], ["O", 0.1642, 0.3596, 0.6309], ["O", 0.5432, 0.5961, 0.7377], ["O", 0.826, 0.2075, 0.8121], ["O", 0.285, 0.6058, 0.8661], ["Si", 0.8925, 0.1223, 0.8871], ["Si", 0.8523, 0.539, 0.6988], ["Dy", 0.6464, 0.2414, 0.7248], ["N", 0.2057, 0.7575, 0.6795], ["Si", 0.3784, 0.5293, 0.8601], ["O", 0.9197, 0.0641, 0.9181], ["Si", 0.5886, 0.4765, 0.7358], ["O", 0.4132, 0.4154, 0.669], ["Dy", 0.2021, 0.1725, 0.7542], ["O", 0.2052, 0.8213, 0.7464], ["N", 0.9196, 0.6594, 0.6721], ["O", 0.7575, 0.9721, 0.876], ["O", 0.6478, 0.526, 0.8153], ["O", 0.2945, 0.8638, 0.8607], ["O", 0.5393, 0.2493, 0.842], ["O", 0.7944, 0.1754, 0.7182], ["Dy", 0.4688, 0.7401, 0.7538], ["Dy", 0.0073, 0.345, 0.7135], ["O", 0.1658, 0.7667, 0.8011], ["O", 0.8975, 0.9308, 0.8168], ["Dy", 0.2641, 0.7318, 0.8973], ["O", 0.2956, 0.6404, 0.9651], ["N", 0.4243, 0.8998, 0.7833], ["O", 0.0328, 0.6906, 0.898], ["O", 0.1651, 0.2766, 0.7162], ["Dy", 0.0116, 0.797, 0.935], ["O", 0.5112, 0.8481, 0.8982], ["Si", 0.8761, 0.6435, 0.8833], ["O", 0.892, 0.7321, 0.8547], ["Si", 0.1758, 0.5017, 0.6446], ["O", 0.2145, 0.3702, 0.9599], ["N", 0.4024, 0.5516, 0.8242], ["O", 0.1382, 0.8199, 0.6322], ["Si", 0.2717, 0.9026, 0.7773], ["N", 0.0306, 0.1818, 0.8671], ["O", 0.8239, 0.1315, 0.9607], ["Dy", 0.6419, 0.9971, 0.7923], ["N", 0.9927, 0.0326, 0.6352], ["O", 0.3227, 0.6383, 0.6312], ["O", 0.1087, 0.4066, 0.8161], ["O", 0.7924, 0.4764, 0.8785], ["O", 0.5961, 0.088, 0.8706], ["Dy", 0.0244, 0.1753, 0.815], ["O", 0.439, 0.3299, 0.7345], ["Dy", 0.6316, 0.5244, 0.6586], ["Si", 0.8269, 0.3048, 0.7851], ["O", 0.7248, 0.3465, 0.9617], ["O", 0.5024, 0.9817, 0.634], ["O", 0.3144, 0.1335, 0.9595], ["O", 0.2801, 0.5958, 0.7814], ["Si", 0.2613, 0.4694, 0.8024], ["O", 0.562, 0.8747, 0.8392], ["O", 0.7079, 0.8599, 0.9558], ["Dy", 0.3345, 0.7455, 0.8249], ["O", 0.8378, 0.2304, 0.895], ["O", 0.6308, 0.7847, 0.7911], ["O", 0.2153, 0.5866, 0.7291], ["O", 0.3588, 0.5721, 0.9181], ["N", 0.0438, 0.5349, 0.6354], ["O", 0.4882, 0.5522, 0.961], ["Dy", 0.5135, 0.8051, 0.6547], ["O", 0.3098, 0.1439, 0.6339], ["O", 0.8254, 0.4369, 0.8023], ["N", 0.1877, 0.4947, 0.6797], ["O", 0.2624, 0.3303, 0.789], ["O", 0.9501, 0.3741, 0.7617], ["O", 0.8371, 0.3859, 0.6907], ["Dy", 0.1616, 0.1773, 0.9349], ["Si", 0.3362, 0.533, 0.9507], ["Dy", 0.0726, 0.8349, 0.7118], ["O", 0.428, 0.7238, 0.6979], ["Dy", 0.682, 0.7324, 0.8324], ["O", 0.4744, 0.1416, 0.9158], ["Si", 0.8561, 0.0069, 0.95], ["Dy", 0.7049, 0.2317, 0.6576], ["Si", 0.88, 0.068, 0.6507], ["Dy", 0.3553, 0.4642, 0.7077], ["Dy", 0.3357, 0.0016, 0.6626]]}, "definitions": "The barrier for holes is the channel's valence edge less the insulator's, and that for electrons is the insulator's conduction edge less the channel's. By our own rule, the glass's valence edge passes over one filled level for every 20 anions, which in oxides usually puts it 0.2 to 0.7 eV under the highest, and with nitrogen can put it further. Its conduction edge passes over up to as many empty levels that are spread over fewer than ten atoms.", "run_times": ["r²SCAN and HSE06 on the channel's crystal in our DFT code (4 atoms): 11 s on 16 vCPUs (Intel Xeon).", "melt, quench and vibrations of the glass with PET-MAD, 6 runs (107 atoms): 843 to 2,946 s each on 4 vCPUs (AMD EPYC, Intel Xeon).", "r²SCAN relaxation of the glass in our DFT code, 6 runs (107 atoms): 117 to 665 s each on 16 vCPUs (AMD EPYC, Intel Xeon).", "levels of the glass in our DFT code, once with HSE06 and twice with dielectric-dependent PBE0, 6 runs (107 atoms): 347 to 951 s each on 16 vCPUs (Intel Xeon).", "melt and quench of the insulator on the channel with PET-MAD, 10 runs (291 atoms): 682 to 3,640 s each on 16 vCPUs (AMD EPYC, Intel Xeon).", "r²SCAN relaxation of the stack in our DFT code, 10 runs (381 atoms): 353 to 1,238 s each on 16 vCPUs (AMD EPYC, Intel Xeon)."]}